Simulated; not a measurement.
{"formula": "Sr8Bi2Sb3", "space_group": "Cmmm", "property": "plasma frequency and Fermi velocity", "method": {"name": "r²SCAN+rVV10", "program": "The DFT code and BoltzTraP2 26.3.1", "known_error": "In our tests on 28 metals, its plasma frequencies missed the measured ones by 13% in the median and were mostly too high, most of all in the magnets Fe and FeSn, at 1.7 and 2.6 times the measured."}, "notes": ["BoltzTraP2 interpolated the bands from 1305 irreducible k-points. The sums over the Fermi surface are at 300 K, without spin–orbit coupling. The plasma frequency is Drude's, unscreened. All electrons are taken to have one mean free path λ, which isn't calculated. Correlations that make electrons heavier are left out.", "These are the figures of the magnetic order that is given, and can change much with that order."], "caution": "The crystal's structure or ground state is in some doubt; see the notes after the results.", "values": {"plasma_frequency_eV": 1.49, "rms_fermi_velocity_1e5_m_per_s": 3.68, "resistivity_times_mean_free_path_1e-16_ohm_m2": 87.3, "lowest_plasma_frequency_eV": 1.38, "highest_plasma_frequency_eV": 1.57, "resistivity_times_mean_free_path_along_best_axis_1e-16_ohm_m2": 76.1, "resistivity_times_mean_free_path_along_worst_axis_1e-16_ohm_m2": 113, "spin_polarisation_of_current_percent": 21}, "structure": {"cell": {"a": 11.403, "b": 16.057, "c": 5.613}, "sites": [["Sr", "4i", 0, 0.1256, 0], ["Sr", "4i", 0, 0.3855, 0], ["Sr", "8q", 0.2377, 0.3795, 0.5], ["Bi", "4j", 0, 0.238, 0.5], ["Sb", "2c", 0.5, 0, 0.5], ["Sb", "4g", 0.2268, 0, 0]], "relaxed_in": "r²SCAN+rVV10", "starting_structure": "a calculated one from the Alexandria database"}, "ground_state": {"method": "r²SCAN+rVV10", "program": "dft", "energy_above_hull_meV_per_atom": 107, "magnetic_order": "ferromagnetic", "kind_of_order_is_decided_in_this_method": false}, "notes_on_the_results": {"notes": ["The plasma frequency is 1.57 eV along c, 1.52 along a and 1.38 along b, with a root mean square of 1.49.", "The resistivity times λ is 76.1 × 10⁻¹⁶ Ω m² along c, 80.7 along a and 113 along b, with a harmonic mean of 87.3.", "The mean plasma frequency is 1.16 eV for the majority spin and 0.94 eV for the minority spin, which add in squares. In these sums the two spins have 0.16 and 0.09 states per eV and atom, with root-mean-square velocities of 3.61 and 3.79 × 10⁵ m/s. With one relaxation time, the current's spin polarisation is 21%, in favour of the majority spin.", "The remaining notes are on the crystal's structure and ground state.", "The magnetic order is undecided, since no order with opposed spins was tried. DFT often gives a metal weak moments that the real one lacks, so this one's may not be real."]}, "run_times": {"this_property": ["r²SCAN+rVV10 single point with band energies, 10 runs (13 atoms, 180 k-points, spin-polarised): from 53 s (bands at 33 k-points) to 3.1 min (bands at 320 k-points) on 16 vCPUs (Intel Xeon), summing to 22 min.", "BoltzTraP2, band interpolation and Boltzmann transport, 5 runs (13 atoms, 4 bands): from 2 s (33 irreducible k-points) to 13 s (1,305 irreducible k-points) on 4 vCPUs (Intel Xeon), summing to 21 s.", "Together these used 6.0 vCPU-hours."]}}